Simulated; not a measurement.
{"formula": "FrAmCl6", "space_group": "R-3m", "property": "band gap", "method": {"name": "HSE06, without phonons or spin–orbit coupling", "program": "our DFT code", "known_error": "We have no test on such magnets, and in our tests on four magnetic dioxides of actinides HSE06 missed the measured gap by 0.3 eV on average."}, "notes": ["Whether the gap is direct is judged in the zone of the magnetic cell, which is twice as large as the crystal's primitive cell and folds its bands.", "With americium this gap may depend on the code: in our one test, of its diiodide, VASP's was 0.4 eV narrower than our DFT code's.", "Spin–orbit coupling, which is left out, splits a partly filled f shell, and may change this gap markedly.", "The remaining notes are on the crystal's structure and ground state.", "Nearly all the compounds of Am and Fr from which the hull is built are copies of like elements' compounds, so a missing competing phase is likelier than usual.", "A partly filled 5f shell has several states in r²SCAN, and a calculation can end in one that is up to 0.1 eV per atom above the lowest, with another gap and another ranking of the magnetic orders. In our tests against measurement, r²SCAN bound trivalent americium too weakly, by about 0.8 eV for each Am atom, and tetravalent by 0.4. So it can make americium divalent where it really isn't.", "The ground state's moments on americium are the spins alone, without the orbital moments that spin–orbit coupling brings. In trivalent americium, the usual kind, the orbital moment cancels the spin, so americium may really have no moment.", "r²SCAN puts the filled 5f levels of americium too high and the empty ones too low, so the real gap may be much wider than r²SCAN's, as it was by 1.5 to 2 eV in our tests of three dioxides.", "r²SCAN+rVV10 can choose the wrong magnetic order, or give one to a crystal that really has none."], "structure": {"cell": {"a": 9.871, "c": 9.12}, "sites": [["Fr", "3a", 0, 0, 0], ["Am", "3b", 0, 0, 0.5], ["Cl", "18h", 0.1191, 0.8809, 0.6621]], "relaxed_in": "r²SCAN+rVV10", "starting_structure": "a guess, made by putting other elements into another crystal's structure, with its cell estimated from like compounds, by learned potentials and a fit to DFT's volumes"}, "values": {"band_gap_eV": 1.38, "gap_type": "indirect", "least_direct_gap_eV": 1.53, "band_gap_with_spin_orbit_eV": null}, "ground_state": {"method": "r²SCAN+rVV10", "program": "our DFT code", "energy_above_hull_meV_per_atom": 89, "band_gap_eV": 0.68, "band_gap_with_spin_orbit_eV": 0.7, "magnetic_order": "antiferromagnetic"}, "notes_on_the_results": {"notes": ["HSE06 with spin–orbit coupling isn't set up here for magnets. The change that the coupling makes in r²SCAN+rVV10 would leave a gap of 1.40 eV, but what it does to this partly filled shell there needn't hold in HSE06."]}, "run_times": {"this_property": ["Our DFT code, HSE06 single point with band energies, 2 runs (16 atoms, 12 k-points, bands at 9 k-points, spin-polarised): 11 to 13 min each on 32 vCPUs (Intel Xeon).", "Our DFT code, PBEsol+U single point, 6 runs (16 atoms, 6 k-points, spin-polarised): 72 s to 7.3 min each on 4 vCPUs (Intel Xeon), summing to 21 min.", "Our DFT code, PBEsol+U search for the lowest filling of the orbitals (16 atoms, 6 k-points, spin-polarised, light settings): 4.2 min on 4 vCPUs (Intel Xeon).", "Together these used 15 vCPU-hours."]}}